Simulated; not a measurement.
{"formula": "SrRh2SnBi", "space_group": "P4/nmm", "property": "relaxed structure and formation energy", "method": {"name": "r²SCAN", "program": "dft", "known_error": "On compounds other than oxides and halides in our tests, it missed measured formation enthalpies by 0.06 eV per atom and volumes by 1.6% on average. Its competing phases and elements may have used any of our builds. Put on one zero, their energies agreed within 0.13 meV per atom in nine of ten, but about one magnetic run in fifty ended in another state."}, "notes": ["A learned potential took the relaxation's first steps, and DFT finished it. No distortion of lower symmetry was looked for, except any that an order of spins or orbitals brings, so the crystal may be unstable against one.", "The values with spin–orbit coupling rest on a further run, with no atom moved. All the others leave it out. In our tests on four compounds of Pb, formation energies lay 0.12 eV per atom below measured enthalpies on average without the coupling, and 0.03 below with it.", "The hull is built from a list of measured and predicted phases of these elements, in the same method. Most of those were relaxed by a learned potential and then loosely by DFT, which in a few left the potential's cell as it was.", "In our tests the cohesive energies of 22 transition metals missed by 0.4 eV per atom on average, and a compound carries its elements' errors in proportion.", "Without spin–orbit coupling, which lowers free atoms of Tl, Pb, Bi and Po, the cohesive energy is too high.", "The states at the Fermi level are averaged over about 0.1 eV.", "A label such as Rh1 counts that element's sites, in the structure's order.", "The formation energy is relative to fcc Sr (ferromagnetic in r²SCAN, unlike the real metal; the moments lower that metal by about 8 meV per Sr atom), fcc Rh, grey Sn and rhombohedral Bi.", "Our list of phases has no other structure of this formula, so none was compared.", "r²SCAN puts grey tin, the reference for Sn, about 0.1 eV per atom too far below white tin, the metal (against the real difference in Mehl et al., arXiv:2010.07168). So a metal's formation energy can be about 0.1 eV too high for each Sn atom, as our fit to measured intermetallics also finds, with a wide scatter. That changes its energy above the hull only where elemental Sn is a competing phase."], "structure": {"origin_choice": 2, "cell": {"a": 4.523, "c": 11.211}, "sites": [["Sr", "2c", 0.25, 0.25, 0.2539], ["Rh", "2a", 0.75, 0.25, 0], ["Rh", "2c", 0.25, 0.25, 0.6251], ["Sn", "2b", 0.75, 0.25, 0.5], ["Bi", "2c", 0.25, 0.25, 0.8668]], "relaxed_in": "r²SCAN", "before_relaxation": {"source": "a calculated one from the Open Quantum Materials Database", "space_group": "P4/nmm", "origin_choice": 2, "cell": {"a": 4.569, "c": 11.154}, "sites": [["Sr", "2c", 0.25, 0.25, 0.2519], ["Rh", "2a", 0.75, 0.25, 0], ["Rh", "2c", 0.25, 0.25, 0.6251], ["Sn", "2b", 0.75, 0.25, 0.5], ["Bi", "2c", 0.25, 0.25, 0.8669]]}}, "values": {"formation_energy_eV_per_atom": -0.575, "energy_above_hull_meV_per_atom": 56, "cohesive_energy_eV_per_atom": 4.22, "band_gap_eV": 0.0, "states_at_fermi_level_per_eV_per_atom": 0.67, "unenhanced_sommerfeld_coefficient_mJ_per_K2_per_mol_of_atoms": 1.58, "density_g_per_cm3": 8.99, "volume_Å3_per_atom": 22.93, "magnetic_order": "none", "formation_energy_with_spin_orbit_eV_per_atom": -0.547, "band_gap_with_spin_orbit_eV": 0.0, "states_at_fermi_level_with_spin_orbit_per_eV_per_atom": 0.66, "dimensions_of_bonding": 3, "is_polar": false, "nearest_neighbours_Å": {"Rh–Sn": 2.66, "Rh–Bi": 2.71, "Sr–Bi": 3.47}, "neighbours": {"Sr": "4 Bi at 3.47 Å, 8 Rh (4 at 3.47 and 4 at 3.64 Å) and 4 Sn at 3.57 Å", "Rh1": "4 Bi at 2.71 Å, 4 Rh at 3.20 Å and 4 Sr at 3.64 Å", "Rh2": "4 Sn at 2.66 Å, 1 Bi at 2.71 Å and 4 Sr at 3.47 Å", "Sn": "4 Rh at 2.66 Å, 4 Sn at 3.20 Å and 4 Sr at 3.57 Å [distorted cuboctahedron]", "Bi": "5 Rh at 2.71 Å and 4 Sr at 3.47 Å"}, "lowest_mixture_of_other_formulas": [{"formula": "Rh2Sn", "space_group": "Pnma", "share_of_atoms": 0.6, "formation_energy_eV_per_atom": -0.373, "structure_is_from": "the Materials Project"}, {"formula": "SrBi", "space_group": "P-62m", "share_of_atoms": 0.4, "formation_energy_eV_per_atom": -1.019, "structure_is_by_analogy": true}], "energy_above_that_mixture_meV_per_atom": 56}, "notes_on_the_results": {"notes": ["Weak moments appear on a coarse mesh of k-points, but not on the finest."]}, "run_times": {"relaxation_and_ground_state": ["The learned potential PET-MAD, first guess at the structure, which DFT may not use (10 atoms): 9 s on 4 vCPUs (AMD EPYC).", "r²SCAN single point, 7 runs (10 atoms): from 11 s to 68 s (both of those: 144 k-points, spin-polarised, light settings) on 4 vCPUs (AMD EPYC), summing to 2.8 min.", "r²SCAN single point, 11 runs (spin-polarised): from 17 s (20 atoms, 72 k-points, light settings) to 61 s (40 atoms, 54 k-points, light settings) on 16 vCPUs (AMD EPYC), summing to 5.4 min.", "r²SCAN relaxation, 7 runs: from 17 s (10 atoms, 512 k-points, 5 steps) to 85 s (20 atoms, 256 k-points, spin-polarised, 6 steps) on 16 vCPUs (AMD EPYC), summing to 4.5 min.", "r²SCAN single point with band energies (10 atoms, 196 k-points, bands at 121 k-points): 12 s on 16 vCPUs (AMD EPYC).", "r²SCAN single point with density of states (10 atoms, 147 k-points, 1,176-point k-mesh for the density of states): 9 s on 16 vCPUs (AMD EPYC).", "r²SCAN+SOC single point with density of states (10 atoms, 147 k-points, 1,176-point k-mesh for the density of states): 39 s on 16 vCPUs (AMD EPYC).", "Together these used 3.1 vCPU-hours."]}}